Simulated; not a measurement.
{"formula": "Ba2MoO3F4", "space_group": "Cc", "property": "dielectric response", "method": {"name": "r²SCAN perturbation theory, at 0 K", "program": "dft", "known_error": "In our tests against measurements, in r²SCAN, electronic permittivities under 5, in transition metals' compounds, were typically 10% off (4 crystals), and static ones under 20 were 4% off (85, mostly measured at room temperature)."}, "notes": ["The indices and the reflectance, at normal incidence, hold well below the gap and above the vibrations, and the polarisability is by Clausius and Mossotti's relation. A single permittivity is a mean over directions, and the single index and the reflectance follow from the mean electronic permittivity. The principal indices are listed lowest first, and the birefringence is their spread.", "Tensors have x along a and y in the plane of a and b, and a Born tensor is that of the atom at its site's listed position, with a row for each direction of the field. An element's sites are numbered in the structure's order.", "The listed frequencies are harmonic, at Γ and transverse, with each degenerate set given once. Stability away from Γ wasn't calculated.", "The static permittivity is for a cell that keeps its shape, so it leaves out any part from a piezoelectric strain.", "The remaining notes are on the crystal's structure and ground state.", "In a wide-gap oxide of Ti, V, Nb, Ta, Mo or W, the gap in r²SCAN is typically 0 to 15% below the measured edge of absorption, by our tests."], "values": {"static_permittivity": 14.4, "electronic_permittivity": 3.1, "ionic_permittivity": 11.3, "refractive_index": 1.76, "principal_refractive_indices": [1.691, 1.711, 1.871], "birefringence": 0.181, "reflectance_below_the_gap": 0.076, "electronic_polarisability_Å3_per_formula_unit": 15.4, "static_permittivity_tensor": [[15.7, 0, -2.7], [0, 10.4, 0], [-2.7, 0, 17.0]], "electronic_permittivity_tensor": [[3.15, 0, -0.28], [0, 2.86, 0], [-0.28, 0, 3.28]], "born_charges_e": [{"site": "Ba1", "mean": 2.79, "tensor": [[2.7, -0.31, -0.13], [-0.35, 2.85, -0.05], [-0.14, 0.14, 2.8]]}, {"site": "Ba2", "mean": 2.71, "tensor": [[2.73, -0.28, 0.25], [-0.16, 2.78, 0.17], [0.27, 0.07, 2.62]]}, {"site": "Mo", "mean": 5.65, "tensor": [[6.03, -0.97, -1.81], [-0.13, 4.06, -0.22], [-1.84, 0.63, 6.85]]}, {"site": "O1", "mean": -1.52, "tensor": [[-2.2, 0.29, -0.5], [0.38, -1.1, 0.31], [-0.45, 0.34, -1.25]]}, {"site": "O2", "mean": -1.67, "tensor": [[-1.22, 0.51, -0.24], [0.42, -2.02, 0.68], [-0.31, 0.71, -1.78]]}, {"site": "O3", "mean": -2.54, "tensor": [[-2.69, -0.28, 2.53], [-0.32, -1.01, 0.58], [2.52, 0.57, -3.91]]}, {"site": "F1", "mean": -1.35, "tensor": [[-1.29, -0.1, -0.11], [-0.08, -1.44, -0.02], [-0.14, -0.03, -1.31]]}, {"site": "F2", "mean": -1.36, "tensor": [[-1.79, 0.34, -0.19], [0.31, -1.1, 0.25], [-0.09, 0.33, -1.2]]}, {"site": "F3", "mean": -1.39, "tensor": [[-1.25, 0.08, 0.02], [0.08, -1.28, -0.19], [0.07, -0.16, -1.63]]}, {"site": "F4", "mean": -1.32, "tensor": [[-1.02, -0.24, 0.17], [-0.24, -1.75, -0.48], [0.11, -0.54, -1.2]]}], "infrared_active_frequencies_cm-1": [59, 66, 74, 77, 84, 90, 94, 95, 103, 105, 114, 121, 128, 134, 139, 141, 145, 151, 152, 170, 170, 179, 185, 186, 195, 202, 205, 209, 214, 215, 228, 230, 241, 246, 250, 267, 270, 271, 308, 320, 329, 331, 361, 388, 393, 397, 404, 419, 429, 449, 488, 642, 817, 848, 878, 928, 948], "permittivity_that_each_adds": [1.24, 0.02, 0.01, 0.16, 0.21, 0.01, 0.14, 0.21, 0.94, 0.38, 0.22, 0.03, 0.08, 0.17, 0.3, 0.11, 0.04, 0.0, 0.53, 0.03, 0.01, 1.34, 0.02, 1.03, 0.62, 0.4, 1.16, 0.18, 0.15, 0.07, 0.06, 0.0, 0.16, 0.0, 0.13, 0.0, 0.02, 0.01, 0.11, 0.01, 0.07, 0.0, 0.02, 0.02, 0.01, 0.01, 0.01, 0.06, 0.0, 0.01, 0.06, 0.51, 0.06, 0.09, 0.0, 0.02, 0.01], "other_optical_frequencies_cm-1": [], "highest_polar_longitudinal_frequency_cm-1": 952}, "structure": {"cell": {"a": 11.421, "b": 9.428, "c": 7.198, "beta": 126.12}, "sites": [["Ba", "4a", 0, 0.1163, 0], ["Ba", "4a", 0.2072, 0.3214, 0.6803], ["Mo", "4a", 0.3839, 0.0343, 0.5581], ["O", "4a", 0.0587, 0.4085, 0.1787], ["O", "4a", 0.2834, 0.1823, 0.394], ["O", "4a", 0.3688, 0.061, 0.795], ["F", "4a", 0.0011, 0.1519, 0.3771], ["F", "4a", 0.1858, 0.0817, 0.8896], ["F", "4a", 0.3176, 0.464, 0.059], ["F", "4a", 0.4613, 0.1675, 0.1899]], "relaxed_in": "r²SCAN", "starting_structure": "a calculated one from the Materials Project"}, "ground_state": {"method": "r²SCAN", "program": "dft", "energy_above_hull_meV_per_atom": 0, "magnetic_order": "none"}, "notes_on_the_results": {"notes": ["Of the 11.3 that the ions add to the mean permittivity, 1.34 comes from the vibration at 179 cm⁻¹ (kinetic energy 77% F and 13% Mo), 1.24 from that at 59 cm⁻¹ (54% Ba, 21% Mo and 19% F) and 1.16 from that at 205 cm⁻¹ (75% F and 16% O). The polar vibrations' mean frequency, weighted by what each adds and taken over inverse squares, is 118 cm⁻¹.", "The lowest optical vibration's kinetic energy is 54% Ba, 21% Mo and 19% F, and the highest one's 95% O."]}, "run_times": {"this_property": ["r²SCAN DFPT Γ-point phonons, permittivity and Born charges with their ground state (20 atoms, 32 k-points, further k-points of its own for the field's response): 86 s on 16 vCPUs (Intel Xeon)."]}}